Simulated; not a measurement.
{"reaction": "MnCp2 + NH3 → MnCp(NH2) + CpH", "what": "Exchange of Cp in bis(cyclopentadienyl)manganese with NH3, in the gas", "ligands": {"Cp": "cyclopentadienyl", "NH2": "amido"}, "about": "Each species is calculated as one uncharged molecule in vacuum, in its lowest form found, whatever its form in a real solid, liquid or vapour. Molecules are chosen to fill series, and some have never been made.", "series": ["Exchange of Cp in MCp2 with NH3, in the gas", "Exchange of X in MnX2 with NH3, in the gas", "Exchange of Cp in MnCp2 with a co-reactant, in the gas"], "method": {"program": "The DFT code, in Gaussian basis sets, with all electrons and scalar relativity (X2C).", "structures": "Shapes, conformers and spins were searched with the learned potential OrbMol-v2. The lowest few of each spin were then relaxed in PBE0-D3(BJ), which also gave the harmonic vibrations. That used x2c-TZVPPall on C and H, and the energies' basis on other atoms.", "energies": "Single points on those structures, each with a search for lower electronic states, in x2c-TZVPPall (quadruple zeta from K on) with added diffuse functions, and with no counterpoise correction. Open shells are unrestricted, and so is a singlet where that lowers it. Each species has the spin that is lowest in ωB97M-V, which is the main method. ωB97M(2) is a double hybrid. Its second-order term can fail badly for a partly filled d shell, above all in the first row.", "CCSD(T)": "On restricted Hartree–Fock orbitals, in x2c-TZVPPall, plus MP2's change on going to x2c-QZVPPall with added diffuse functions. Hf to Hg instead have cc-pwCVTZ-PP and cc-pwCVQZ-PP, with core potentials. The valence is correlated, with any shells just under it, and the rest is frozen. It isn't extrapolated to a complete basis.", "thermal_terms": "An ideal gas at 1 bar, of rigid rotors with PBE0-D3(BJ)'s unscaled harmonic vibrations. The entropy of modes under about 100 cm⁻¹ is damped by Grimme's formula. Only one conformer counts, so entropies and free energies of floppy molecules are rough. All the methods share these terms, and the spin–orbit shift.", "charges_and_bond_orders": "Intrinsic charges and spin populations come from the DFT code's own form of intrinsic atomic orbitals, and bond orders are Wiberg–Mayer indices in similar orbitals.", "spin_orbit_coupling": "Only degenerate radicals' first-order lowering is counted, from their PBE0 orbitals, or for a free atom from the DFT code's built-in PBE atom."}, "check_against_measurements": "This reaction counts as unchecked, as the check had too few cases like it. On 30 measured exchange enthalpies (nearly all the mean, per ligand, of replacing all of a centre's halides, methyls or hydrides with HF or water), ωB97M-V is off by a mean of 5 kJ/mol (11%), and passes the marks that were set beforehand.", "check_of_the_search": "Of 139 random reactions that were searched again, with 2.5 times the effort and other random starts, 0 of 263 species and 2 of 32 saddles came out over 4 kJ/mol lower. The largest fall in a barrier was 41 kJ/mol (13%). The reaction enthalpies moved by a mean of 0.1 kJ/mol (0.04%). That leaves out 1 whose repeat hadn't ended.", "doubts": ["Some of these results are doubtful; see the notes after them."], "products_less_reactants": {"enthalpy_at_298_K_kJ_per_mol": {"ωB97M-V": 79.9, "PBE0-D3(BJ)": 75.2, "r²SCAN-D4": 72.7, "ωB97M(2)": 79.8, "CCSD(T)": 75.9}, "its_parts_kJ_per_mol": {"ωB97M-V electronic energy": 85.4, "spin–orbit shift": 0.0, "PBE0-D3(BJ) zero-point energy": -4.3, "heating to 298 K": -1.3}, "ωB97M-V_Gibbs_energy_at_1_bar_kJ_per_mol": {"298 K": 69, "500 K": 61, "700 K": 53}, "D3(BJ)_dispersion's_part_of_PBE0's_value_kJ_per_mol": 8.0}, "barrier": {"path": "One step, in the reactant's spin, in which one molecule of the co-reactant binds to the centre, and passes a hydrogen to the leaving ligand's donor atom. No other mechanism was searched, and one may be faster. Any complex of the two reactants isn't calculated here. Where a Lewis acid meets a base such as NH3 or H2O, the barrier from their complex can be higher by 100 kJ/mol or more.", "search": "It's the lowest found in 24 tries with the learned potential OrbMol-v2, refined in PBE0-D3(BJ). Only the potential's own saddle, which lies close by, was followed downhill to both sides.", "check_against_measurements": "This kind of step is unchecked, as the check had no such case. A check on 9 measured activation energies (of β-hydride elimination from alkyls of B, Al and Ga, and of the decay of SiH4, Si2H6 and GeH4) missed its marks, as only 5 gave a saddle in PBE0. With ωB97M-V added for such saddles, 9 of the same cases give one, and ωB97M-V is off by a mean of 10 kJ/mol (6.3%), and most on Si2H6, whose saddle lies under its products. Its changes between like molecules are 83% off, and too few are clear for a verdict.", "notes": ["In enthalpy the saddle lies below the separate products, so parting those takes more than this barrier."], "from_the_separate_reactants_to_the_saddle_without_tunnelling": {"enthalpy_at_298_K_kJ_per_mol": {"ωB97M-V": 73.3, "PBE0-D3(BJ)": 56.3, "r²SCAN-D4": 49.8, "ωB97M(2)": 75.6, "CCSD(T)": 71.3}, "agreement": "The 5 values agree on its sign. They span 26 kJ/mol, or 35% of ωB97M-V's.", "its_parts_kJ_per_mol": {"ωB97M-V electronic energy": 84.3, "spin–orbit shift": 0.0, "PBE0-D3(BJ) zero-point energy": -6.6, "heating to 298 K": -4.4}, "PBE0-D3(BJ)_entropy_at_298_K_J_per_mol_K": -163, "ωB97M-V_Gibbs_energy_at_1_bar_kJ_per_mol": {"298 K": 122, "500 K": 155, "700 K": 187}, "D3(BJ)_dispersion's_part_of_PBE0's_value_kJ_per_mol": -15.2}, "saddle_in_PBE0-D3(BJ)": {"imaginary_wavenumber_cm⁻¹": 539, "breaking": [{"bond": "N–H", "length_Å": 1.6, "order": 0.27}, {"bond": "Mn–C", "length_Å": 3.316, "order": 0.0}], "forming": [{"bond": "C–H", "length_Å": 1.237, "order": 0.57}, {"bond": "Mn–N", "length_Å": 1.991, "order": 0.54}], "moving_hydrogen's_intrinsic_charge_e": 0.25, "centre's_intrinsic_charge_e": 1.37, "atoms_Å": "Mn 0.000 0.000 0.000; C -1.125 -0.296 2.168; C -1.810 -1.107 1.244; C -0.898 -2.063 0.736; C 0.353 -1.847 1.363; C 0.216 -0.743 2.239; H -1.544 0.537 2.714; H -2.846 -1.006 0.957; H -1.126 -2.845 0.027; H 1.247 -2.434 1.215; H 0.988 -0.341 2.877; C 1.896 1.172 -2.455; C 2.666 1.120 -1.220; C 2.596 -0.148 -0.712; C 1.883 -0.981 -1.659; C 1.528 -0.210 -2.731; H 2.140 1.868 -3.251; H 3.127 1.973 -0.742; H 3.028 -0.487 0.219; H 1.699 -2.040 -1.546; H 0.975 -0.541 -3.599; N -0.487 1.619 -1.052; H 0.820 1.546 -1.973; H -1.314 1.582 -1.634; H -0.514 2.511 -0.574"}}, "repeat_with_ωB97M-V's_structures": {"reaction": {"enthalpy_at_298_K_kJ_per_mol": {"ωB97M-V": 82.2, "PBE0-D3(BJ)": 72.5, "r²SCAN-D4": 75.5, "ωB97M(2)": 82.7}, "change_from_the_first_kJ_per_mol": {"ωB97M-V electronic energy": -0.1, "zero-point energy": 3.1}}, "barrier": {"enthalpy_at_298_K_kJ_per_mol": {"ωB97M-V": 74.1, "PBE0-D3(BJ)": 51.2, "r²SCAN-D4": 49.7, "ωB97M(2)": 76.9}, "change_from_the_first_kJ_per_mol": {"ωB97M-V electronic energy": 0.3, "zero-point energy": 0.8}}}, "rates": {"method": "Transition-state theory for this one path, with no tunnelling or recrossing, for a free precursor molecule in 100 Pa of the co-reactant. It's capped where the step or its reverse would outrun the collisions of hard spheres 5 Å across. Where the two bind by over about 90 kJ/mol, most of the precursor can be held as their complex, and reacts more slowly than this. It's the forward rate alone, in the high-pressure limit, so a small molecule at a reactor's pressure can be far slower, and a surface far faster. The rates aren't checked against measurements, and an error of 10 kJ/mol changes one 8-fold at 300 °C. The methods share their entropies, whose error can be tenfold too, and isn't in the spread.", "200 °C": {"log10_of_the_rate_per_s": {"ωB97M-V": -6.6, "PBE0-D3(BJ)": -4.7, "r²SCAN-D4": -4.0, "ωB97M(2)": -6.9, "CCSD(T)": -6.4}, "spread_across_methods_in_powers_of_ten": 2.8, "in_ωB97M-V": {"set_by": "the saddle", "ΔH_kJ_per_mol": 74, "log10_of_the_prefactor_of_exp(−ΔH/RT)_per_s": 1.6}}, "300 °C": {"log10_of_the_rate_per_s": {"ωB97M-V": -5.1, "PBE0-D3(BJ)": -3.6, "r²SCAN-D4": -3.0, "ωB97M(2)": -5.3, "CCSD(T)": -4.9}, "spread_across_methods_in_powers_of_ten": 2.4, "in_ωB97M-V": {"set_by": "the saddle", "ΔH_kJ_per_mol": 75, "log10_of_the_prefactor_of_exp(−ΔH/RT)_per_s": 1.8}}, "400 °C": {"log10_of_the_rate_per_s": {"ωB97M-V": -4.0, "PBE0-D3(BJ)": -2.7, "r²SCAN-D4": -2.2, "ωB97M(2)": -4.2, "CCSD(T)": -3.9}, "spread_across_methods_in_powers_of_ten": 2.0, "in_ωB97M-V": {"set_by": "the saddle", "ΔH_kJ_per_mol": 76, "log10_of_the_prefactor_of_exp(−ΔH/RT)_per_s": 1.9}}}, "species": [{"species": "MnCp2", "name": "bis(cyclopentadienyl)manganese", "formula": "C10H10Mn", "spin": "sextet", "⟨S²⟩_in_ωB97M-V": 8.754, "spins_tried": ["doublet", "quartet", "sextet"], "electronic_energies_of_other_low_spins_over_this_one_kJ_per_mol": {"doublet": {"ωB97M-V": 0.1, "PBE0-D3(BJ)": 27.9, "r²SCAN-D4": -23.6, "ωB97M(2)": -104.0}}, "starts_relaxed": {"by the learned potential": 74, "by DFT, until clearly higher": 3}, "in_PBE0-D3(BJ)": {"bonds_to_the_centre": [{"ligand": "Cp", "count": 2, "binds": "by 5 of its 5 possible donor atoms", "distances_Å": {"Mn–C": [2.363, 2.364, 2.395, 2.397, 2.416]}, "sum_of_those_bonds'_orders": 0.63, "ligand's_intrinsic_charge_e": -0.72}], "angles_degrees": {"Cp–Mn–Cp": [172]}, "centre's_charge_e": {"intrinsic": 1.45, "Bader": 1.27}, "centre's_intrinsic_spin_population": 4.66, "dipole_moment_D": 0.3, "highest_filled_level_eV": -5.21, "orbital_gap_eV": 4.19, "zero_point_energy_kJ_per_mol": 437.1, "entropy_at_298_K_J_per_mol_K": 447, "strongest_harmonic_infrared_bands_[cm⁻¹,km/mol]": [[342, 86], [764, 5], [784, 417], [1032, 81], [3248, 11]], "atoms_Å": "Mn 0.000 0.000 0.000; C -1.564 0.811 1.625; C -2.177 -0.233 0.891; C -1.474 -1.431 1.167; C -0.428 -1.125 2.071; C -0.485 0.260 2.353; H -1.874 1.846 1.634; H -3.043 -0.137 0.252; H -1.710 -2.410 0.776; H 0.281 -1.828 2.481; H 0.178 0.800 3.011; C 1.031 1.647 -1.405; C 2.067 1.089 -0.621; C 2.179 -0.281 -0.954; C 1.210 -0.571 -1.945; C 0.500 0.623 -2.224; H 0.708 2.678 -1.390; H 2.670 1.617 0.102; H 2.886 -0.981 -0.535; H 1.057 -1.527 -2.423; H -0.290 0.736 -2.951"}}, {"species": "NH3", "name": "ammonia", "formula": "H3N", "smiles": "N", "spin": "singlet"}, {"species": "MnCp(NH2)", "name": "amido(cyclopentadienyl)manganese", "formula": "C5H7MnN", "spin": "sextet", "⟨S²⟩_in_ωB97M-V": 8.758, "spins_tried": ["doublet", "quartet", "sextet"], "starts_relaxed": {"by the learned potential": 46, "by DFT, until clearly higher": 4}, "in_PBE0-D3(BJ)": {"bonds_to_the_centre": [{"ligand": "Cp", "count": 1, "binds": "by 5 of its 5 possible donor atoms", "distances_Å": {"Mn–C": [2.353, 2.354, 2.355, 2.355, 2.36]}, "sum_of_those_bonds'_orders": 0.61, "ligand's_intrinsic_charge_e": -0.74}, {"ligand": "NH2", "count": 1, "distances_Å": {"Mn–N": 1.892}, "bond_order": 0.75, "relaxed_force_constant_N_per_m": 294, "ligand's_intrinsic_charge_e": -0.59}], "angles_degrees": {"Cp–Mn–N": [180]}, "centre's_charge_e": {"intrinsic": 1.33, "Bader": 1.27}, "centre's_intrinsic_spin_population": 4.76, "dipole_moment_D": 0.21, "highest_filled_level_eV": -5.37, "orbital_gap_eV": 4.15, "zero_point_energy_kJ_per_mol": 279.7, "entropy_at_298_K_J_per_mol_K": 402, "strongest_harmonic_infrared_bands_[cm⁻¹,km/mol]": [[144, 94], [576, 28], [639, 132], [797, 198], [1032, 44]], "atoms_Å": "Mn 0.000 0.000 0.000; C -0.770 2.094 -0.769; C 0.316 2.331 0.105; C 1.479 1.768 -0.476; C 1.110 1.181 -1.709; C -0.281 1.377 -1.888; H -1.791 2.408 -0.614; H 0.271 2.867 1.042; H 2.474 1.798 -0.060; H 1.774 0.681 -2.397; H -0.862 1.058 -2.740; N -0.356 -1.634 0.886; H -0.122 -1.849 1.842; H -0.804 -2.439 0.478"}}, {"species": "CpH", "name": "cyclopentadiene", "formula": "C5H6", "smiles": "C1=CCC=C1", "spin": "singlet"}], "notes_on_the_results": {"doubts": ["The methods disagree on the spin of MnCp2: the doublet is lower in r²SCAN-D4 and ωB97M(2). Every value is for the sextet."]}, "run_times": ["search over shapes, conformers and spins, with the learned potential OrbMol-v2, 4 runs (4 to 21 atoms): 11 to 228 s each on 4 vCPUs (AMD EPYC, Intel Xeon).", "PBE0-D3(BJ) relaxations and vibrations, in the DFT code, 2 runs (14 to 21 atoms): 595 to 1,432 s each on 8 vCPUs (AMD EPYC).", "single points in four functionals, with PBE0's charges and bond orders, in the DFT code, 6 runs (14 to 21 atoms): 92 to 796 s each on 8 vCPUs (AMD EPYC, Intel Xeon).", "PBE0-D3(BJ) relaxations and vibrations, in the DFT code, 2 runs (4 to 11 atoms): 7 to 23 s each on 4 vCPUs (AMD EPYC).", "single points in four functionals, with PBE0's charges and bond orders, in the DFT code, 4 runs (4 to 11 atoms): 7 to 46 s each on 4 vCPUs (AMD EPYC).", "CCSD(T) in a triple-zeta basis, and MP2 in a quadruple-zeta one, in the DFT code, 2 runs (21 to 25 atoms): 76 to 311 s each on one H200.", "CCSD(T) in a triple-zeta basis, and MP2 in a quadruple-zeta one, in the DFT code (4 atoms): 3 s on 4 vCPUs (AMD EPYC).", "CCSD(T) in a triple-zeta basis, and MP2 in a quadruple-zeta one, in the DFT code (14 atoms): 930 s on 16 vCPUs (AMD EPYC).", "CCSD(T) in a triple-zeta basis, and MP2 in a quadruple-zeta one, in the DFT code (11 atoms): 24 s on 8 vCPUs (AMD EPYC).", "search for the saddle point, with the learned potential OrbMol-v2 (25 atoms): 544 s on 4 vCPUs (AMD EPYC).", "PBE0-D3(BJ) saddle search and vibrations, in the DFT code (25 atoms): 221 s on 16 vCPUs (AMD EPYC).", "single points in four functionals, with PBE0's charges and bond orders, in the DFT code, 2 runs (25 atoms): 126 to 137 s each on 16 vCPUs (AMD EPYC).", "ωB97M-V relaxation and vibrations, in the DFT code (21 atoms): 702 s on 16 vCPUs (Intel Xeon).", "ωB97M-V relaxation and vibrations, in the DFT code (4 atoms): 12 s on 4 vCPUs (AMD EPYC).", "ωB97M-V relaxation and vibrations, in the DFT code, 2 runs (11 to 14 atoms): 163 to 554 s each on 8 vCPUs (AMD EPYC, Intel Xeon).", "ωB97M-V saddle search, relaxations and vibrations, in the DFT code (25 atoms): 2,471 s on 16 vCPUs (Intel Xeon)."]}